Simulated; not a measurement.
{"material": "amorphous Hf₆₀La₂₆Ti₁₄ oxide", "family": "amorphous high-κ oxides", "design": {"base": "Hf", "second": "Ti", "second_percent": 14, "third": "La", "third_percent": 26, "fourth": null, "fourth_percent": 0, "nitrogen": 0}, "nominal_atomic_percent": {"Hf": 20.91, "La": 9.06, "O": 65.16, "Ti": 4.88}, "method": "One cell of this glass, which learned potentials quenched from the melt and DFT then relaxed. One cell's values scatter about the glass's. Springs kept the hot anions from pairing. So fast a quench leaves more disorder than a real glass has, and the composition may really crystallise or unmix. VASP then calculated the cells in r²SCAN+rVV10 at one k-point, without spin. A cell counts as relaxed if no force is over 0.15 eV/Å. A learned potential proposes how the ions follow a strain or a field, and directions in which it slides are pinned. That can leave one cell's modulus a fifth too high. The moduli are Voigt's averages, an upper bound. Neighbours are counted within 1.32 times the cation's usual distance to its three nearest anions, and their means are over the cations. The mean bond length averages each kind of bond's median. The formation energy is from the elements' crystals and molecules, whose runs had their own cutoff and k-meshes, with no correction. The electrons' responses are plain r²SCAN's. The spectrum is of independent electrons on a finer mesh, with the empty bands raised by HSE06's shift. Tauc's line is fitted where α is 30,000 to 200,000 per cm, and no gap is given where it ends well below the cells' lowest transitions. The index is at 633 nm, from ε∞ in a finite field, with that spectrum's dispersion.", "check_against_measurements": {"summary": "Against measurements on dense films and bulk glasses of oxides and oxynitrides, this method's mean error, and its root-mean-square error in a change, were: density 1% low and 5% (45 cases); Young's modulus 18% low and 21% (29 cases); index 1% high and 3% (34 cases); dielectric constant κ 3% low and 37% (76 cases); Tauc gap 13% low and 23% (31 cases, and 1 with no value). Over amorphous materials of all sorts, they were 1% high and 2% for 50 bond lengths, and 1% high and 13% for 53 coordination numbers. No formation energy or thermal conductivity was compared.", "properties": {"density": {"bar": "met", "least_change_taken_as_resolved": "12%"}, "Young's modulus": {"bar": "missed, with an error in a change of 21% (23% among films), against a bar of 11% and 64% for predicting no change", "least_change_taken_as_resolved": "26%"}, "refractive index": {"bar": "missed, with an error in a change of 4.1% among films, against a bar of 3.5% and 19% for predicting no change", "least_change_taken_as_resolved": "7%"}, "dielectric constant κ": {"bar": "missed, with an error in a change of 37% (45% among films), against a bar of 15% and 90% for predicting no change", "least_change_taken_as_resolved": "57%"}, "Tauc gap": {"bar": "missed, with an error in a change of 23%, against a bar of 9% and 39% for predicting no change", "least_change_taken_as_resolved": "26%"}, "mean bond length": {"bar": "missed, with an error in a change of 2.7% among films, against a bar of 2% and 22% for predicting no change", "least_change_taken_as_resolved": "4%"}, "mean coordination number": {"bar": "missed, with an error in a change of 13% (15% among films), against a bar of 10% and 69% for predicting no change", "least_change_taken_as_resolved": "17%"}}}, "atoms_in_the_cell": {"Hf": 21, "La": 8, "O": 64, "Ti": 5}, "density_g_per_cm3": 7.824, "youngs_modulus_gpa": 98.354, "mean_coordination": 6.382, "mean_bond_length_angstrom": 2.171, "formation_energy_ev_per_atom": -3.697, "bulk_modulus_gpa": 97.319, "shear_modulus_gpa": 36.932, "failures": [], "structure_from_the_learned_potential": {"cubic_cell_side_angstrom": 10.941, "positions_angstrom": {"Hf": [[6.614, 7.001, 9.642], [3.089, 7.07, 9.201], [7.211, 10.823, 4.694], [6.271, 8.848, 2.085], [8.907, 6.125, 0.817], [2.532, 6.67, 5.988], [9.994, 0.551, 9.679], [7.864, 0.769, 1.264], [9.436, 8.813, 2.445], [3.833, 1.5, 9.354], [4.79, 8.625, 5.086], [3.955, 0.149, 2.474], [9.294, 3.386, 6.549], [4.676, 9.616, 10.447], [7.666, 3.347, 3.34], [1.98, 5.49, 0.721], [4.494, 4.136, 8.027], [1.16, 2.633, 7.289], [7.977, 9.487, 7.265], [10.224, 3.133, 1.202], [3.684, 0.594, 6.099]], "La": [[6.938, 6.1, 6.179], [10.394, 6.417, 8.389], [7.685, 3.708, 9.547], [0.697, 0.758, 4.159], [3.884, 3.659, 4.302], [1.138, 9.343, 0.589], [10.792, 5.419, 4.036], [5.05, 4.124, 1.062]], "O": [[6.256, 8.431, 0.125], [7.191, 7.759, 7.875], [3.391, 0.646, 0.167], [2.754, 9.03, 9.91], [3.438, 5.462, 2.394], [5.535, 3.985, 6.26], [2.604, 3.532, 0.439], [2.691, 3.141, 8.513], [2.381, 2.106, 5.712], [10.33, 7.588, 1.202], [0.808, 10.01, 6.266], [3.184, 5.649, 7.697], [3.743, 2.15, 2.387], [10.711, 2.356, 5.598], [1.272, 6.386, 9.998], [8.887, 4.56, 2.288], [8.682, 6.989, 9.946], [2.913, 7.853, 4.257], [0.455, 1.739, 0.112], [9.624, 4.47, 10.65], [4.866, 8.006, 9.105], [0.147, 4.363, 7.176], [4.655, 6.792, 5.862], [7.648, 1.917, 4.868], [5.119, 1.555, 4.943], [2.099, 5.04, 5.001], [3.062, 10.888, 4.282], [8.609, 5.015, 7.67], [5.138, 3.09, 9.746], [4.034, 9.086, 1.603], [7.854, 7.562, 1.992], [7.718, 2.508, 7.499], [8.521, 10.54, 8.818], [5.943, 10.787, 1.122], [9.564, 10.374, 0.769], [6.762, 8.749, 5.474], [0.411, 10.018, 9.206], [5.3, 7.492, 3.208], [5.968, 4.315, 3.409], [10.895, 9.554, 3.612], [6.002, 5.389, 8.507], [2.013, 7.399, 1.537], [8.942, 10.197, 5.483], [10.495, 1.883, 8.258], [2.467, 0.556, 7.947], [0.329, 4.944, 1.71], [7.867, 10.167, 2.793], [9.153, 1.878, 2.478], [0.569, 7.124, 5.52], [9.425, 7.557, 4.16], [6.59, 0.15, 6.615], [6.783, 2.448, 1.683], [9.632, 8.273, 7.025], [1.888, 0.139, 2.05], [5.123, 0.031, 9.164], [4.717, 1.968, 7.444], [3.841, 5.863, 10.634], [6.948, 5.462, 0.182], [3.772, 9.557, 6.527], [8.675, 4.466, 4.975], [5.47, 10.128, 3.677], [1.836, 7.844, 7.666], [0.898, 2.611, 2.529], [8.718, 1.855, 10.721]], "Ti": [[10.407, 8.628, 5.348], [3.496, 7.322, 2.626], [6.286, 2.068, 6.409], [2.008, 1.954, 1.216], [1.626, 9.746, 7.824]]}}, "structure_relaxed_by_dft": {"cubic_cell_side_angstrom": 10.912, "positions_angstrom": {"Hf": [[6.603, 6.985, 9.628], [3.078, 7.069, 9.175], [7.17, 10.794, 4.682], [6.254, 8.809, 2.075], [8.922, 6.107, 0.819], [2.509, 6.644, 5.98], [9.968, 0.556, 9.638], [7.845, 0.757, 1.257], [9.401, 8.793, 2.441], [3.797, 1.524, 9.336], [4.734, 8.62, 5.069], [3.961, 0.142, 2.466], [9.269, 3.353, 6.552], [4.663, 9.611, 10.415], [7.657, 3.33, 3.342], [1.976, 5.464, 0.704], [4.489, 4.14, 8.008], [1.16, 2.632, 7.245], [7.945, 9.464, 7.244], [10.188, 3.107, 1.195], [3.677, 0.589, 6.107]], "La": [[6.921, 6.105, 6.14], [10.382, 6.399, 8.353], [7.664, 3.702, 9.529], [0.71, 0.737, 4.152], [3.881, 3.645, 4.293], [1.139, 9.347, 0.585], [10.768, 5.373, 4.041], [5.051, 4.118, 1.061]], "O": [[6.271, 8.445, 0.113], [7.178, 7.738, 7.858], [3.374, 0.628, 0.17], [2.743, 9.03, 9.853], [3.41, 5.429, 2.388], [5.531, 3.976, 6.238], [2.604, 3.503, 0.412], [2.676, 3.164, 8.471], [2.384, 2.088, 5.676], [10.324, 7.578, 1.209], [0.805, 9.988, 6.25], [3.193, 5.654, 7.676], [3.737, 2.145, 2.392], [10.702, 2.371, 5.559], [1.264, 6.373, 9.968], [8.877, 4.525, 2.274], [8.67, 6.964, 9.924], [2.874, 7.827, 4.248], [0.465, 1.706, 0.098], [9.624, 4.456, 10.614], [4.86, 7.993, 9.088], [0.157, 4.37, 7.131], [4.63, 6.783, 5.834], [7.637, 1.911, 4.874], [5.129, 1.508, 4.926], [2.102, 5.007, 4.99], [3.086, 10.808, 4.29], [8.587, 4.979, 7.654], [5.124, 3.091, 9.726], [4.027, 9.058, 1.586], [7.837, 7.526, 1.991], [7.681, 2.488, 7.495], [8.479, 10.523, 8.804], [5.906, 10.771, 1.13], [9.545, 10.349, 0.767], [6.714, 8.733, 5.466], [0.411, 10.008, 9.179], [5.266, 7.474, 3.209], [5.963, 4.309, 3.406], [10.867, 9.515, 3.605], [5.994, 5.382, 8.484], [2.017, 7.374, 1.509], [8.908, 10.159, 5.458], [10.432, 1.911, 8.214], [2.44, 0.592, 7.927], [0.326, 4.938, 1.701], [7.836, 10.14, 2.781], [9.123, 1.852, 2.487], [0.548, 7.081, 5.529], [9.384, 7.527, 4.155], [6.567, 0.141, 6.609], [6.774, 2.447, 1.665], [9.605, 8.258, 7.013], [1.893, 0.141, 2.063], [5.101, 0.065, 9.131], [4.689, 1.976, 7.423], [3.841, 5.857, 10.606], [6.942, 5.45, 0.192], [3.724, 9.52, 6.557], [8.653, 4.445, 4.96], [5.457, 10.085, 3.661], [1.81, 7.818, 7.649], [0.881, 2.606, 2.513], [8.721, 1.864, 10.707]], "Ti": [[10.368, 8.599, 5.333], [3.469, 7.287, 2.621], [6.266, 2.065, 6.4], [2.002, 1.94, 1.208], [1.637, 9.719, 7.802]]}}, "run_times": ["melt and quench on the learned potential PET-MAD-S 1.6 (with VASP's single points, to correct its pressure), 6 runs (98 to 103 atoms): 4,089 to 4,927 s each on 4 vCPUs (Intel Xeon).", "r²SCAN+rVV10 relaxation in VASP, 6 runs (98 to 103 atoms): 682 to 13,172 s each on 16 vCPUs (AMD EPYC, Intel Xeon).", "r²SCAN response to a field in VASP, 4 runs (98 to 103 atoms): 2,029 to 3,817 s each on 16 vCPUs (AMD EPYC, Intel Xeon).", "r²SCAN+rVV10 force constants in VASP, 4 runs (98 to 103 atoms): 1,199 to 1,905 s each on 16 vCPUs (AMD EPYC, Intel Xeon).", "r²SCAN+rVV10 elastic constants in VASP, 6 runs (98 to 103 atoms): 1,280 to 4,667 s each on 16 vCPUs (AMD EPYC, Intel Xeon).", "HSE06 levels in VASP, 4 runs (98 to 103 atoms): 344 to 470 s each on 16 vCPUs (AMD EPYC, Intel Xeon).", "r²SCAN optical spectrum in VASP, 4 runs (98 to 103 atoms): 950 to 1,236 s each on 16 vCPUs (AMD EPYC)."]}